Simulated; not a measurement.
{"series": "Wet etching of Si(NH₂)₂(OH)–NHSiH₃, with 2 further water molecules", "what_changes": "the etchant", "about": "These values are gathered from the members' own records, and the series may have further members that aren't given here. A pair of members is compared in the methods that have both. The methods disagree on it if two put it in opposite orders, each by more than any stated margin, and it's otherwise too close to tell if one is within that margin. Signs are counted likewise. A percentage is null where the mean size is within the margin. Agreement between methods doesn't show that they're right.", "quantities": [{"quantity": "the free-energy barrier at 25 °C, in kJ/mol, as the largest rise from the separate reactants, their complex or an intermediate", "methods_and_checks": ["Each cluster is a free molecule, whose name gives the bond that breaks after a dash, or as atoms 1 and 2 of its SMILES, and one step's rate isn't a film's etch rate. The functionals' values are def2-TZVPD single points by PySCF 2.15.1, in SMD water unless another continuum is named, on B3LYP-D4's structures, which a learned potential proposed, and with B3LYP-D4's vibrations. Any CCSD(T) is Psi4 1.11's DLPNO, with MP2's correction to the basis limit and ωB97M-V's solvation. The separate reactants are the cluster alone, and the etchant with its waters, each at 1 mol/L but for water, which is pure. Every method's barrier is along the path whose top is the lowest found by ωB97M-V, though it may start from a minimum beside that path, and every method's highest free energy is on that same path, which needn't be the lowest by the other methods. These calculations missed their check against measurements. ωB97M-V's barriers are 13 kJ/mol (17%) off on average for molecules in water, and order 49 of 53 clearly different pairs rightly, but its differences are about as far off as the measured ones are large. Against films' etch rates it's 27 kJ/mol (30%) off for Si, Ge and their compounds, and 44 (54%) too low for metals' oxides. It orders only 24 of 35 clear pairs of films rightly, and wrongly makes nitride faster than silica in dilute HF, and Ge slower than Si in H₂O₂.", {"for": ["OH⁻", "H₃O⁺ (hydrolysis)"], "about": "Water's own path also runs in such a bath, so a barrier above water's doesn't mean that this etchant slows the step."}]}, {"quantity": "the path's highest free energy above the separate reactants at 25 °C, in kJ/mol", "methods_and_checks": ["Each cluster is a free molecule, whose name gives the bond that breaks after a dash, or as atoms 1 and 2 of its SMILES, and one step's rate isn't a film's etch rate. The functionals' values are def2-TZVPD single points by PySCF 2.15.1, in SMD water unless another continuum is named, on B3LYP-D4's structures, which a learned potential proposed, and with B3LYP-D4's vibrations. Any CCSD(T) is Psi4 1.11's DLPNO, with MP2's correction to the basis limit and ωB97M-V's solvation. The separate reactants are the cluster alone, and the etchant with its waters, each at 1 mol/L but for water, which is pure. Every method's barrier is along the path whose top is the lowest found by ωB97M-V, though it may start from a minimum beside that path, and every method's highest free energy is on that same path, which needn't be the lowest by the other methods. These calculations missed their check against measurements. ωB97M-V's barriers are 13 kJ/mol (17%) off on average for molecules in water, and order 49 of 53 clearly different pairs rightly, but its differences are about as far off as the measured ones are large. Against films' etch rates it's 27 kJ/mol (30%) off for Si, Ge and their compounds, and 44 (54%) too low for metals' oxides. It orders only 24 of 35 clear pairs of films rightly, and wrongly makes nitride faster than silica in dilute HF, and Ge slower than Si in H₂O₂.", {"for": ["OH⁻", "H₃O⁺ (hydrolysis)"], "about": "Water's own path also runs in such a bath, so a barrier above water's doesn't mean that this etchant slows the step."}], "members": [{"member": "water", "ωB97M-V": 64.6, "PBE0-D3(BJ)": 54.9, "r²SCAN-D4": 44.2, "LC-ωPBE-D3(BJ)": 58.2, "CCSD(T)": 74.3, "ωB97M-V in C-PCM": 70.7}, {"member": "OH⁻", "ωB97M-V": 56.7, "PBE0-D3(BJ)": 59.7, "r²SCAN-D4": 51.4, "LC-ωPBE-D3(BJ)": 64.2, "CCSD(T)": 59.7, "ωB97M-V in C-PCM": 50.2}, {"member": "H₃O⁺ (hydrolysis)", "ωB97M-V": -9.3, "PBE0-D3(BJ)": -11.6, "r²SCAN-D4": -11.0, "LC-ωPBE-D3(BJ)": -11.4, "CCSD(T)": -5.7, "ωB97M-V in C-PCM": -12.9}, {"member": "HF", "ωB97M-V": 15.7, "PBE0-D3(BJ)": 15.8, "r²SCAN-D4": 9.2, "LC-ωPBE-D3(BJ)": 13.8, "CCSD(T)": 24.2, "ωB97M-V in C-PCM": 22.8}, {"member": "F⁻", "ωB97M-V": 60.6, "PBE0-D3(BJ)": 61.7, "r²SCAN-D4": 51.5, "LC-ωPBE-D3(BJ)": 68.1, "CCSD(T)": 64.4, "ωB97M-V in C-PCM": 69.7}, {"member": "HF₂⁻", "ωB97M-V": 52.3, "PBE0-D3(BJ)": 57.2, "r²SCAN-D4": 45.8, "LC-ωPBE-D3(BJ)": 61.6, "CCSD(T)": 61.1, "ωB97M-V in C-PCM": 58.9}, {"member": "H₃PO₄", "ωB97M-V": 10.9, "PBE0-D3(BJ)": 4.8, "r²SCAN-D4": 2.7, "LC-ωPBE-D3(BJ)": 6.5, "ωB97M-V in C-PCM": 19.9}], "agreement": {"margin": 4.0, "all methods": {"on_each_member's_sign": {"agree": 6, "disagree": 0, "too_close_to_tell": 1}, "on_each_pair's_order": {"agree": 14, "disagree": 3, "too_close_to_tell": 4}}, "PBE0-D3(BJ) against ωB97M-V": {"on_each_member's_sign": {"agree": 7, "disagree": 0}, "on_each_pair's_order": {"agree": 16, "disagree": 1, "too_close_to_tell": 4}, "mean_difference": -1.29, "mean_absolute_difference_as_percent_of_the_mean_size": 10.1, "mean_absolute_difference_in_changes_between_members_as_percent_of_their_mean_size": 18.1}, "r²SCAN-D4 against ωB97M-V": {"on_each_member's_sign": {"agree": 6, "disagree": 0, "too_close_to_tell": 1}, "on_each_pair's_order": {"agree": 17, "disagree": 1, "too_close_to_tell": 3}, "mean_difference": -8.24, "mean_absolute_difference_as_percent_of_the_mean_size": 21.4, "mean_absolute_difference_in_changes_between_members_as_percent_of_their_mean_size": 18.1}, "LC-ωPBE-D3(BJ) against ωB97M-V": {"on_each_member's_sign": {"agree": 7, "disagree": 0}, "on_each_pair's_order": {"agree": 16, "disagree": 1, "too_close_to_tell": 4}, "mean_difference": 1.36, "mean_absolute_difference_as_percent_of_the_mean_size": 14.5, "mean_absolute_difference_in_changes_between_members_as_percent_of_their_mean_size": 22.2}, "ωB97M-V in C-PCM against ωB97M-V": {"on_each_member's_sign": {"agree": 7, "disagree": 0}, "on_each_pair's_order": {"agree": 17, "disagree": 1, "too_close_to_tell": 3}, "mean_difference": 3.97, "mean_absolute_difference_as_percent_of_the_mean_size": 17.8, "mean_absolute_difference_in_changes_between_members_as_percent_of_their_mean_size": 20.2}, "CCSD(T) against ωB97M-V": {"on_each_member's_sign": {"agree": 6, "disagree": 0}, "on_each_pair's_order": {"agree": 11, "disagree": 0, "too_close_to_tell": 4}, "mean_difference": 6.23, "mean_absolute_difference_as_percent_of_the_mean_size": 14.4, "mean_absolute_difference_in_changes_between_members_as_percent_of_their_mean_size": 10.6}}}, {"quantity": "the free energy of the whole reaction with the neutral reagent, between separate molecules with no explicit water at 25 °C, in kJ/mol", "methods_and_checks": ["Each cluster is a free molecule, whose name gives the bond that breaks after a dash, or as atoms 1 and 2 of its SMILES, and one step's rate isn't a film's etch rate. The functionals' values are def2-TZVPD single points by PySCF 2.15.1, in SMD water unless another continuum is named, on B3LYP-D4's structures, which a learned potential proposed, and with B3LYP-D4's vibrations. Any CCSD(T) is Psi4 1.11's DLPNO, with MP2's correction to the basis limit and ωB97M-V's solvation. The separate reactants are the cluster alone, and the etchant with its waters, each at 1 mol/L but for water, which is pure.", "Against eight measured equilibria, ωB97M-V's net reactions are 28 kJ/mol (109%) too favourable for the four in which HF replaces a borate's OH, and 6 (47%) off on average for the rest.", {"for": ["HF"], "about": "Against the NBS tables (Wagman et al., J. Phys. Chem. Ref. Data 11, Suppl. 2, 1982), ωB97M-V in SMD hydrates a lone HF 14 kJ/mol (43%) too weakly, and a water 4 kJ/mol (16%) too strongly, which by itself makes the side with HF too high."}], "members": [{"member": "water", "ωB97M-V": -39.7, "PBE0-D3(BJ)": -37.1, "r²SCAN-D4": -42.0, "LC-ωPBE-D3(BJ)": -36.2, "CCSD(T)": -38.1, "ωB97M-V in C-PCM": -42.7}, {"member": "HF", "ωB97M-V": -82.7, "PBE0-D3(BJ)": -78.6, "r²SCAN-D4": -87.0, "LC-ωPBE-D3(BJ)": -78.6, "CCSD(T)": -80.7, "ωB97M-V in C-PCM": -83.0}, {"member": "H₃PO₄", "note": "The form of N[Si](N)(O)OP(=O)(O)O that is used has NH₃(Si) and O(P) in place of the named form's NH₂(Si) and OH(P), since none was found that is clearly lower by ωB97M-V.", "ωB97M-V": -62.8, "PBE0-D3(BJ)": -65.2, "r²SCAN-D4": -69.1, "LC-ωPBE-D3(BJ)": -65.9, "CCSD(T)": -62.4, "ωB97M-V in C-PCM": -55.9}], "agreement": {"margin": 4.0, "all methods": {"on_each_member's_sign": {"agree": 3, "disagree": 0}, "on_each_pair's_order": {"agree": 3, "disagree": 0}}, "PBE0-D3(BJ) against ωB97M-V": {"on_each_member's_sign": {"agree": 3, "disagree": 0}, "on_each_pair's_order": {"agree": 3, "disagree": 0}, "mean_difference": 1.43, "mean_absolute_difference_as_percent_of_the_mean_size": 4.9, "mean_absolute_difference_in_changes_between_members_as_percent_of_their_mean_size": 15.1}, "r²SCAN-D4 against ωB97M-V": {"on_each_member's_sign": {"agree": 3, "disagree": 0}, "on_each_pair's_order": {"agree": 3, "disagree": 0}, "mean_difference": -4.3, "mean_absolute_difference_as_percent_of_the_mean_size": 7.0, "mean_absolute_difference_in_changes_between_members_as_percent_of_their_mean_size": 9.3}, "LC-ωPBE-D3(BJ) against ωB97M-V": {"on_each_member's_sign": {"agree": 3, "disagree": 0}, "on_each_pair's_order": {"agree": 3, "disagree": 0}, "mean_difference": 1.5, "mean_absolute_difference_as_percent_of_the_mean_size": 5.8, "mean_absolute_difference_in_changes_between_members_as_percent_of_their_mean_size": 16.7}, "CCSD(T) against ωB97M-V": {"on_each_member's_sign": {"agree": 3, "disagree": 0}, "on_each_pair's_order": {"agree": 3, "disagree": 0}, "mean_difference": 1.33, "mean_absolute_difference_as_percent_of_the_mean_size": 2.2, "mean_absolute_difference_in_changes_between_members_as_percent_of_their_mean_size": 3.7}, "ωB97M-V in C-PCM against ωB97M-V": {"on_each_member's_sign": {"agree": 3, "disagree": 0}, "on_each_pair's_order": {"agree": 3, "disagree": 0}, "mean_difference": 1.2, "mean_absolute_difference_as_percent_of_the_mean_size": 5.5, "mean_absolute_difference_in_changes_between_members_as_percent_of_their_mean_size": 23.0}}}]}